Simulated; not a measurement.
{"formula": "CsCrSe3", "space_group": "P-1", "property": "Bader charges", "method": {"name": "r²SCAN+rVV10, with Bader's analysis of the density", "program": "our DFT code", "known_error": "In our tests on over 100 crystals, our DFT code's and VASP's mean charges of an element differed by 0.01 e in the median, and by about 0.3 e at most, in perchlorates, where our DFT code's match a calculation with all the electrons."}, "notes": ["Sites are numbered by element in the order of the structure's list, and are given only where an element's atoms differ by 0.05 e or more.", "A Bader charge is not an oxidation state: in a salt it's usually smaller, and in an alloy it also counts how the atoms share the space.", "Our own script averages the atoms' charges, and gives any maximum of the density on a bond between two like atoms of a non-metal or metalloid to those atoms.", "The remaining notes are on the crystal's structure and ground state.", "Without a U, the gap in r²SCAN+rVV10 of a compound with moments on an open d shell can be several times too narrow.", "r²SCAN+rVV10 can choose the wrong magnetic order, or give one to a crystal that really has none."], "structure": {"cell": {"a": 6.641, "b": 7.668, "c": 7.06, "alpha": 93.5, "beta": 109.57, "gamma": 113.93}, "sites": [["Cs", "2i", 0.2293, 0.3807, 0.1747], ["Cr", "2i", 0.2255, 0.9273, 0.5138], ["Se", "2i", 0.1924, 0.6302, 0.6143], ["Se", "2i", 0.2064, 0.1859, 0.692], ["Se", "2i", 0.3472, 0.9576, 0.2381]], "relaxed_in": "r²SCAN+rVV10", "starting_structure": "a calculated one from the Open Quantum Materials Database"}, "values": {"mean_charges_e": {"Cs": 0.8, "Cr": 1.23, "Se": -0.68}, "charges_of_unlike_sites_e": {"Se1": -0.46, "Se2": -0.82, "Se3": -0.76}, "mean_basin_volumes_Å3": {"Cs": 37.5, "Cr": 11.1, "Se": 34.0}}, "ground_state": {"method": "r²SCAN+rVV10", "program": "our DFT code", "energy_above_hull_meV_per_atom": 92, "magnetic_order": "antiferromagnetic"}, "run_times": {"this_property": ["Our DFT code, r²SCAN+rVV10 single point with Bader charges (20 atoms, 168 k-points, spin-polarised): 2.5 min on 16 vCPUs (Intel Xeon)."]}}